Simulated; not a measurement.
{"material": "amorphous Si₅₃Sr₃₉Ti₈ oxide", "family": "silicate, aluminate and oxynitride glasses", "design": {"Al": 0, "Mg": 0, "Sr": 39, "La": 0, "Y": 0, "Sc": 0, "Ta": 0, "Ti": 8, "nitrogen": 0}, "nominal_atomic_percent": {"Si": 20.31, "Sr": 14.94, "Ti": 3.06, "O": 61.69}, "method": "A learned potential (a NEP fitted to r²SCAN) cooled 16 melts of about 400 atoms from 3698 K at 7 K/ps in LAMMPS. Anions were kept from pairing in the melts, and any percentage of N in the name is of the anions. The densities and neighbours are the potential's, at 300 K, over the 16 that stayed amorphous. The mean coordination counts the anions around a cation, which lie within 2.1 Å of Si, 3.3 Å of Sr and 2.55 Å of Ti. The neighbours are counted in the same way. The rest are means over small cells, which the potential quenched faster. r²SCAN in the DFT code relaxed the atoms without spin, in a cell whose volume the potential had set, and HSE06 was run on the result. A gap lies between a cell's highest filled and lowest empty levels at Γ, so tail and defect states count. The formation energy is from the elements' crystals and O₂ and N₂ molecules, with no correction. The quench is many orders of magnitude faster than any real melt's, and the glass has no hydrogen or pores, so a deposited film may be denser or lighter. This composition may crystallise or unmix when it is really melted.", "check_against_measurements": {"summary": "This method's density was compared with 56 measurements on bulk silicate, aluminate and oxynitride glasses, of which 23 were new after the potential's last refit. It was 4% low on average and 11% low at worst, in the only glass with Ta, and a change between two glasses was off by 3.7% (root mean square). Only one glass had Ti, and every one with nitrogen also had Mg, Sr, Sc, Y or La. The number density is the same quantity over the known mean mass, so it has the same errors. No deposited film was compared, and nor was any gap, formation energy or coordination number.", "properties": {"density": {"bar": "met", "least_change_taken_as_resolved": "8%"}, "number density": {"bar": "met", "least_change_taken_as_resolved": "8%"}}}, "density_g_per_cm3": {"mean": 3.327, "standard_error": 0.007}, "atoms_per_nm3": {"mean": 66.481, "standard_error": 0.131}, "mean_coordination": {"mean": 5.215, "standard_error": 0.013}, "formation_energy_ev_per_atom": {"mean": -3.123, "standard_error": 0.003}, "r2scan_gap_ev": {"mean": 3.475, "standard_error": 0.132}, "hse06_gap_ev": {"mean": 4.826, "standard_error": 0.133}, "each_glass_density_g_per_cm3": [3.311, 3.341, 3.288, 3.373, 3.358, 3.296, 3.32, 3.289, 3.298, 3.321, 3.351, 3.327, 3.313, 3.359, 3.355, 3.322], "neighbours": {"Si": {"O": {"number": 4.001, "distance_angstrom": 1.637}}, "Sr": {"O": {"number": 6.919, "distance_angstrom": 2.671}}, "Ti": {"O": {"number": 4.944, "distance_angstrom": 1.932}}}, "small_cells": {"asked": 6, "relaxed": 6, "with_hse06": 6, "whose_relaxation_ended_early": 0, "with_crystalline_order": 0}, "run_times": ["a learned potential's quench at 7 K/ps in LAMMPS, 4 melts to a run, 4 runs (399 to 400 atoms): 2,406 to 3,253 s each on 4 vCPUs (AMD EPYC, Intel Xeon).", "a learned potential's quench of 6 small cells in LAMMPS (78 atoms): 177 s on 4 vCPUs (AMD EPYC).", "r²SCAN relaxation, 6 runs (78 to 81 atoms): 38 to 141 s each on 16 vCPUs (AMD EPYC, Intel Xeon).", "r²SCAN single point, 6 runs (78 to 81 atoms): 6 to 16 s each on 16 vCPUs (AMD EPYC, Intel Xeon).", "HSE06 single point, 6 runs (78 to 81 atoms): 12 to 34 s each on 16 vCPUs (AMD EPYC, Intel Xeon)."]}